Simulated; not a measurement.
{"formula": "BaFe3Ge2", "space_group": "P6_3/mmc", "property": "magnetic ground state among collinear orders", "method": {"name": "r²SCAN", "program": "dft", "known_error": "On metals of V to Ni other than oxides and halides in our tests, it told rightly whether a magnet has a net moment or is an antiferromagnet in 82 of 96, made strong magnets' net moments 14% too large on average, and gave moments to 13 of 22 that have no magnetic order. Its competing phases and elements may have used any of our builds. Put on one zero, their energies agreed within 0.13 meV per atom in nine of ten, but about one magnetic run in fifty ended in another state."}, "notes": ["The moments are spins alone, and a site's is that within a sphere whose radius is about 0.4 of its atom's shortest bond.", "A label such as Fe1 counts that element's sites, in the structure's order.", "r²SCAN puts the magnetic metals Cr, Fe and Co too low in energy beside many of their compounds, so one that has been made can seem unstable, most of all where that element is among its competing phases.", "Plain r²SCAN's moments in the antiferromagnetic metals that we tested were about right where the measured ones are large, but 1 to 2 μB too high where those are about 2 μB or less. Plain r²SCAN also gives moments, small or large, to many metals that have no magnetic order."], "caution": "Some of these results are doubtful; see the notes after them.", "structure": {"cell": {"a": 4.084, "c": 15.795}, "sites": [["Ba", "2b", 0, 0, 0.25], ["Fe", "2a", 0, 0, 0], ["Fe", "4f", "1/3", "2/3", 0.0576], ["Ge", "4f", "1/3", "2/3", 0.5993]], "relaxed_in": "r²SCAN", "starting_structure": "a calculated one from the Alexandria database"}, "values": {"magnetic_order": "antiferromagnetic", "kind_of_order_is_decided_in_this_method": true, "net_moment_μB_per_formula_unit": 0.0, "site_moments_μB": {"Fe1": [2.84, -2.84], "Fe2": [2.47, -2.47], "Ge": [0.08, -0.08]}, "list_of_orders": [{"order": "the ground state's order (spins opposed in none of the Fe1–Fe2 pairs at 2.53 Å, all of the Fe2–Fe2 pairs at 6.10 Å and all of the Fe1–Fe2 pairs at 7.39 Å)", "energy_meV_per_magnetic_atom": -7.6}, {"order": "parallel spins", "energy_meV_per_magnetic_atom": 0}, {"order": "spins opposed in 1/3 of the Fe1–Fe2 pairs at 2.53 Å, half of the Fe2–Fe2 pairs at 6.10 Å and half of the Fe1–Fe2 pairs at 7.39 Å", "energy_meV_per_magnetic_atom": 24}, {"order": "spins opposed in all of the Fe1–Fe2 pairs at 2.53 Å, all of the Fe2–Fe2 pairs at 6.10 Å and none of the Fe1–Fe2 pairs at 7.39 Å", "energy_meV_per_magnetic_atom": 331}]}, "ground_state": {"method": "r²SCAN", "program": "dft", "energy_above_hull_meV_per_atom": 105}, "notes_on_the_results": {"notes": ["By their coarse meshes of k-points, the list's energies can be several meV off.", "Spins are parallel out to 5.06 Å, and opposed in all of the Fe2–Fe2 pairs at 6.08 Å and in none of the Fe1–Fe2 pairs at 6.30 Å. The spins form (001) layers 0.9 to 6.1 Å apart, three up and three down.", "This is the lowest state found from 20 collinear starts. The list's distances and energies, per Fe, are from rougher runs with fewer k-points, on the structure relaxed from parallel spins. With the two compared states relaxed and with the full k-points, this state lies 8.7 meV per Fe below parallel spins. The list leaves out further states, from +29 up."]}}